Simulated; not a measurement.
{"formula": "Mo2N", "space_group": "I4_1/amd", "property": "relaxed structure and ground state", "method": {"name": "SCAN", "program": "VASP 6.6.1", "in_general": "The crystal is relaxed with density functional theory in VASP, a plane-wave PAW code, using SCAN, a meta-GGA functional, with spin. DFT starts from a learned potential's guess (PET-MAD or PET-OMat) where that lies near the starting structure, and from the starting structure too where the guess goes far. A few collinear magnetic orders are tried wherever a moment survives, and the relaxation keeps the starting symmetry unless such an order lowers it. All this is at 0 K, for perfectly ordered crystals, without zero-point energy, spin–orbit coupling, a Hubbard U or long-range dispersion forces. VASP gives the energies, forces and stresses, and our own optimiser moves the atoms and the cell, with the stress corrected for the finite cutoff."}, "values": {"volume_Å3_per_atom": 11.86, "density_g_per_cm3": 9.61, "formation_energy_eV_per_atom": -0.304, "band_gap_eV": 0.0, "magnetic_order": "none"}, "structure": {"origin_choice": 2, "cell": {"a": 4.251, "c": 7.88}, "sites": [["Mo", "8e", 0, 0.25, 0.14], ["N", "4a", 0, 0.75, 0.125]], "relaxed_in": "SCAN", "starting_structure": "a measured one from the Crystallography Open Database", "before_relaxation": {"space_group": "I4_1/amd", "origin_choice": 2, "cell": {"a": 4.2, "c": 8}, "sites": [["Mo", "8e", 0, 0.25, 0.133], ["N", "4a", 0, 0.75, 0.125]]}}, "measured": ["Measured at an unlisted temperature: a = 4.200 Å and c = 8.000 Å (Monatshefte für Chemie 101, 127, 1970; COD 1541975). The relaxed volume is 0.9% larger. In the measured cell, the relaxed fractional coordinates put every atom within 0.06 Å of its measured place."], "notes_on_the_results": {"notes": ["Relaxed Mo₂N: space group I4_1/amd, 6 atoms in the primitive cell, 11.86 Å³ per atom, 9.61 g/cm³", "Neighbours: Mo has 3 N (1 at 2.09 and 2 at 2.13 Å) and 12 Mo at 2.74 to 3.06 Å. N has 6 Mo (2 at 2.09 and 4 at 2.13 Å) [NMo₆ octahedron, angles 87 to 93°].", "Formation energy: −0.304 eV per atom, from bcc Mo (space group Im-3m) and N₂ molecules.", "Magnetism: no moments. No lower state came from starting with parallel spins.", "Band gap (SCAN): none, so it is a metal. The density of states at the Fermi level, averaged over about 0.1 eV, is 0.63 per eV per atom."]}, "run_times": {"this_calculation": ["VASP, SCAN single point, 4 runs (6 atoms): from 94 s (400 k-points, light settings) to 4.4 min (800 k-points) on 4 vCPUs (AMD EPYC), summing to 12 min.", "The learned potential PET-OMat, finite-difference Hessian to precondition DFT's relaxation, 2 runs (6 atoms): 8 to 10 s each on 4 vCPUs (AMD EPYC).", "VASP, SCAN relaxation, 2 runs (6 atoms, 4 steps): 4.1 min (800 k-points) and 4.2 min (245 k-points) on 16 vCPUs.", "VASP, SCAN single point with band energies (6 atoms, 600 k-points, bands at 153 k-points): 2.8 min on 16 vCPUs (Intel Xeon).", "Together these used 3.8 vCPU-hours."]}}